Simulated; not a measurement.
{"material": "amorphous SiO₂/largely crystalline HfO₂ with an oxide layer of 75% Ta and 25% V", "family": "dipole layers between amorphous silica and largely crystalline hafnia", "design": {"dopant": "Ta", "codopant": "V", "share": 25}, "added_cations_1e14_per_cm2": {"Ta": 5.44, "V": 1.81}, "method": "Learned potentials made this structure. NEP89 quenched the two films, and PET-MAD relaxed them, and then, with every mass set to 25 u, melted the middle of the stack at 5000 K, held it at 3200 K for 4.5 ps, cooled it to 1400 K in 9 ps and then to 100 K, and relaxed it. r²SCAN at 500 eV (PAW, Γ point, dipole correction) then relaxed it for up to 12 steps, towards 0.12 eV/Å. Atoms tagged 0 stayed where the potentials put them, and those tagged 2 moved as one body. The undoped stacks' and crystalline oxides' values were calculated beforehand in the DFT code, with the same PAW files. A threshold shift is the vacuum step of a blank, which is the same stack with a layer of HfO₂, less this stack's.", "check_against_measurements": "This method missed its check: for six elements, differences between mean shifts were 0.32 V off, where 0.25 was allowed and predicting no change gives 0.44. That supports a large change's direction, and not its size. The other quantities are unchecked. No measured shift was compared for V.", "limits": "There is no silicon channel, gate metal or fixed charge, and the layer was put at the interface by hand. The potentials have no explicit long-range electrostatics. PET-MAD's energies favour large dipoles more than r²SCAN's do, so it probably exaggerates differences between layers. The slab's free faces can set its gap. The melt's height is fixed by an assumed volume for each oxide, which the added thickness mostly repeats.", "note": "This is one small glass. Its step scatters from glass to glass by 0.6 to 1.2 V, depending on the layer, so only the mean of many is a prediction. A state's shares are as the DFT code divides it among the atoms, and another division would give other shares.", "zero_of_the_shifts": "The blank only adds HfO₂ to HfO₂, which should shift nothing, yet its vacuum step lies 0.26 ± 0.05 V from that of the stack with no layer, for an unknown cause. So the zero of these shifts is unsure by about that much, and those from the blank were mostly more negative than the measured ones. This layer's mean shift is negative from the blank and positive from the stack with no layer, so the calculation doesn't show which way it moves a threshold.", "threshold_shift_of_all_cells_V": {"mean": -0.199, "standard_error": 0.051, "cells": 126, "mean_from_the_stack_with_no_layer": 0.058}, "r2SCAN": {"vacuum_step_hafnia_less_silica_eV": -0.742, "slab_gap_eV": 2.246, "highest_filled_state_shares": {"O": 0.95, "Si": 0.0, "Hf": 0.05, "V": 0.0, "Ta": 0.0}, "lowest_empty_state_shares": {"O": 0.29, "Si": 0.01, "Hf": 0.0, "V": 0.69, "Ta": 0.01}, "threshold_shift_V": 0.194, "largest_force_left_eV_per_angstrom": 0.069, "dopants": {"Ta": {"effective_coordination_number": 4.99, "oxygen_bond_angstrom": 1.932, "share_of_its_oxygens_on_Si": 0.04, "share_of_its_oxygens_on_Hf": 0.72}, "V": {"effective_coordination_number": 3.73, "oxygen_bond_angstrom": 1.721, "share_of_its_oxygens_on_Si": 0.25, "share_of_its_oxygens_on_Hf": 0.38}}, "Si_O_Si_bridges": 45, "oxygens_on_one_Si": 6, "O_O_bonds": 0}, "structure_from_the_learned_potentials": {"cell_angstrom": [10.5, 10.5, 30.0], "elements": "O O Si Si O O O O O Si O O O Si Si Si O O Si O Si O O Si O Si O Si O O O O O O O Si Si O Si O Si Si Si O O O Si Si O Si O O O O Si O O Si O O O O O O Si O O O O O Si O Hf O O O O Hf Hf Hf O O O O O Hf O Hf O Hf O O O O Hf Hf O O Hf O O O Hf Hf Hf O O O O Hf O O Hf O O Hf Hf O O O O O O O O Hf O Hf O O O O Hf O O O Hf Hf O Hf O O Hf O O V O O O Ta O O O Ta O Ta O O O O O O Ta O O O O O V O Ta Ta", "tags": "0101110001010011111010110011101101100000001000010100000110111011010100112212122211112121211122221212111212221122211211221221111211121221222112121111111111111111111111111111", "positions_angstrom": [[4.548, 9.423, 6.357], [9.872, 3.512, 9.386], [1.286, 8.733, 8.966], [0.591, 2.538, 9.861], [5.962, 3.66, 13.121], [3.259, 0.784, 10.524], [8.358, 1.677, 8.527], [8.595, 7.397, 7.82], [8.01, 4.345, 7.632], [4.714, 6.21, 10.331], [7.079, 8.586, 5.867], [0.161, 1.65, 11.147], [4.397, 6.359, 8.744], [4.321, 5.8, 7.247], [5.328, 8.428, 12.245], [2.715, 10.074, 11.459], [8.798, 8.393, 10.258], [0.664, 5.74, 11.493], [1.995, 4.763, 11.37], [0.946, 1.65, 8.509], [9.329, 7.224, 9.256], [2.76, 8.645, 8.278], [5.871, 1.216, 9.743], [7.733, 5.047, 10.88], [8.089, 6.135, 5.641], [7.242, 4.876, 6.288], [6.96, 8.826, 12.174], [4.307, 1.761, 9.829], [2.685, 5.839, 14.578], [6.336, 0.711, 5.385], [4.965, 7.704, 10.845], [3.372, 5.569, 11.011], [6.229, 2.314, 7.424], [5.121, 7.507, 13.556], [7.472, 3.407, 10.817], [0.662, 1.818, 6.898], [0.393, 9.435, 6.291], [3.767, 2.085, 8.359], [6.037, 2.273, 5.827], [2.039, 2.406, 6.322], [8.977, 3.139, 8.096], [6.831, 1.205, 8.425], [0.096, 0.628, 12.428], [0.237, 0.528, 5.992], [6.647, 10.227, 7.804], [4.456, 2.57, 5.686], [3.451, 2.866, 6.941], [8.589, 8.704, 11.85], [1.895, 8.942, 5.849], [1.602, 4.692, 14.243], [9.952, 2.892, 6.813], [6.951, 3.549, 5.315], [3.434, 4.455, 7.224], [9.718, 8.455, 5.698], [8.378, 7.651, 6.233], [4.553, 3.014, 10.856], [1.775, 3.58, 10.261], [3.227, 8.516, 6.704], [9.374, 10.09, 12.137], [0.126, 5.413, 13.983], [1.625, 0.041, 12.579], [3.613, 6.975, 6.377], [4.067, 9.53, 12.217], [6.159, 5.502, 10.697], [6.135, 9.835, 6.306], [8.677, 5.844, 9.829], [0.512, 7.299, 9.142], [9.443, 7.546, 12.659], [0.296, 9.447, 7.904], [5.799, 5.492, 6.681], [9.964, 5.992, 12.607], [1.702, 9.244, 10.452], [1.39, 0.23, 23.155], [5.225, 8.984, 22.676], [1.372, 7.466, 20.985], [0.022, 0.234, 24.628], [9.168, 0.061, 20.14], [9.227, 1.979, 24.255], [1.389, 7.23, 23.154], [9.227, 8.978, 24.258], [7.042, 6.278, 18.631], [0.469, 8.479, 18.756], [3.921, 10.259, 20.121], [3.108, 8.7, 15.192], [5.27, 7.233, 24.634], [7.72, 5.831, 20.429], [8.082, 0.229, 24.684], [4.419, 4.724, 20.755], [2.502, 1.98, 22.872], [0.547, 5.554, 20.451], [0.887, 3.632, 20.988], [5.097, 2.614, 15.561], [0.022, 7.232, 24.629], [8.082, 3.73, 24.682], [3.974, 8.978, 24.259], [6.638, 7.23, 23.16], [4.944, 4.73, 18.798], [10.474, 5.486, 22.671], [4.112, 6.975, 15.183], [7.75, 1.98, 22.872], [5.748, 7.784, 16.497], [6.606, 0.227, 20.996], [7.472, 0.89, 19.239], [1.389, 3.73, 23.154], [5.497, 9.123, 20.465], [8.081, 7.229, 24.685], [5.27, 0.232, 24.633], [7.751, 5.481, 22.871], [3.407, 2.794, 17.623], [3.576, 1.551, 19.397], [7.752, 8.979, 22.872], [5.27, 3.732, 24.634], [3.974, 5.479, 24.26], [0.759, 8.122, 16.105], [8.953, 2.386, 19.261], [3.975, 1.978, 24.261], [7.149, 9.337, 16.681], [6.55, 7.333, 21.093], [10.475, 8.984, 22.672], [5.224, 5.484, 22.677], [2.686, 9.273, 17.787], [0.022, 3.731, 24.627], [2.829, 3.731, 24.682], [5.568, 1.905, 18.638], [6.524, 9.578, 18.676], [0.105, 1.764, 20.411], [3.694, 2.966, 20.688], [6.639, 0.229, 23.161], [1.078, 0.114, 21.043], [7.206, 3.558, 17.373], [9.315, 4.809, 19.495], [2.83, 0.229, 24.683], [2.454, 7.438, 18.98], [10.474, 1.985, 22.67], [2.503, 8.98, 22.868], [2.81, 0.698, 15.992], [9.226, 5.48, 24.256], [6.638, 3.73, 23.16], [5.223, 1.985, 22.676], [1.612, 2.137, 16.753], [1.609, 3.561, 15.389], [2.829, 7.23, 24.682], [10.276, 8.928, 20.591], [2.502, 5.48, 22.87], [5.981, 10.438, 15.28], [2.143, 9.611, 16.26], [2.081, 4.038, 12.82], [10.238, 1.237, 13.896], [9.474, 5.468, 16.891], [6.167, 1.543, 14.445], [8.079, 0.61, 17.261], [2.762, 5.656, 20.126], [8.594, 8.119, 17.331], [9.344, 0.827, 15.582], [0.922, 6.101, 18.494], [5.319, 6.523, 17.895], [10.002, 2.639, 16.777], [1.494, 1.738, 18.878], [0.494, 0.301, 16.423], [7.865, 2.018, 14.879], [8.582, 9.735, 15.17], [8.559, 5.209, 12.273], [8.967, 3.872, 17.782], [6.531, 4.248, 20.965], [9.364, 7.06, 20.684], [5.178, 5.205, 16.365], [3.396, 6.756, 17.303], [4.54, 7.537, 19.407], [6.074, 2.821, 11.752], [6.133, 1.232, 12.522], [5.209, 3.425, 17.28], [10.224, 7.268, 17.327]]}, "structure_after_r2SCAN": {"cell_angstrom": [10.5, 10.5, 30.0], "elements": "O O Si Si O O O O O Si O O O Si Si Si O O Si O Si O O Si O Si O Si O O O O O O O Si Si O Si O Si Si Si O O O Si Si O Si O O O O Si O O Si O O O O O O Si O O O O O Si O Hf O O O O Hf Hf Hf O O O O O Hf O Hf O Hf O O O O Hf Hf O O Hf O O O Hf Hf Hf O O O O Hf O O Hf O O Hf Hf O O O O O O O O Hf O Hf O O O O Hf O O O Hf Hf O Hf O O Hf O O V O O O Ta O O O Ta O Ta O O O O O O Ta O O O O O V O Ta Ta", "tags": "0101110001010011111010110011101101100000001000010100000110111011010100112212122211112121211122221212111212221122211211221221111211121221222112121111111111111111111111111111", "positions_angstrom": [[4.548, 9.423, 6.357], [9.893, 3.562, 9.35], [1.286, 8.733, 8.966], [0.626, 2.612, 9.827], [5.959, 3.867, 13.009], [3.207, 0.88, 10.52], [8.358, 1.677, 8.527], [8.595, 7.397, 7.82], [8.01, 4.345, 7.632], [4.709, 6.294, 10.326], [7.079, 8.586, 5.867], [0.203, 1.74, 11.106], [4.397, 6.359, 8.744], [4.321, 5.8, 7.247], [5.376, 8.58, 12.144], [2.693, 10.146, 11.436], [8.858, 8.543, 10.179], [0.61, 5.821, 11.431], [1.974, 4.89, 11.337], [0.946, 1.65, 8.509], [9.337, 7.296, 9.25], [2.76, 8.645, 8.278], [5.864, 1.233, 9.744], [7.723, 5.152, 10.892], [8.089, 6.135, 5.641], [7.242, 4.876, 6.288], [6.988, 9.006, 12.036], [4.305, 1.791, 9.823], [2.679, 6.34, 14.383], [6.336, 0.711, 5.385], [5.012, 7.797, 10.774], [3.345, 5.709, 10.994], [6.229, 2.314, 7.424], [5.217, 7.714, 13.485], [7.509, 3.514, 10.733], [0.662, 1.818, 6.898], [0.393, 9.435, 6.291], [3.767, 2.085, 8.359], [6.037, 2.273, 5.827], [2.039, 2.406, 6.322], [8.977, 3.139, 8.096], [6.831, 1.205, 8.425], [0.119, 0.769, 12.408], [0.237, 0.528, 5.992], [6.647, 10.227, 7.804], [4.456, 2.57, 5.686], [3.451, 2.866, 6.941], [8.613, 8.866, 11.768], [1.895, 8.942, 5.849], [1.665, 5.101, 14.181], [9.952, 2.892, 6.813], [6.951, 3.549, 5.315], [3.434, 4.455, 7.224], [9.718, 8.455, 5.698], [8.378, 7.651, 6.233], [4.554, 3.1, 10.769], [1.788, 3.678, 10.25], [3.227, 8.516, 6.704], [9.396, 10.233, 12.126], [0.137, 5.68, 13.948], [1.618, 0.111, 12.567], [3.613, 6.975, 6.377], [4.084, 9.631, 12.118], [6.131, 5.553, 10.732], [6.135, 9.835, 6.306], [8.659, 5.952, 9.857], [0.512, 7.299, 9.142], [9.404, 7.669, 12.561], [0.296, 9.447, 7.904], [5.799, 5.492, 6.681], [9.936, 6.127, 12.558], [1.702, 9.279, 10.44], [1.441, 0.977, 23.031], [5.276, 9.731, 22.552], [1.462, 8.208, 20.859], [0.072, 0.98, 24.504], [9.248, 0.766, 20.025], [9.278, 2.726, 24.131], [1.44, 7.977, 23.03], [9.278, 9.725, 24.134], [7.088, 6.927, 18.544], [0.583, 9.2, 18.614], [3.969, 10.913, 19.981], [3.248, 9.21, 15.054], [5.321, 7.98, 24.51], [7.814, 6.548, 20.325], [8.132, 0.976, 24.56], [4.485, 5.447, 20.631], [2.552, 2.727, 22.747], [0.627, 6.278, 20.332], [0.956, 4.363, 20.867], [5.253, 3.206, 15.489], [0.073, 7.979, 24.504], [8.132, 4.477, 24.558], [4.025, 9.725, 24.135], [6.689, 7.977, 23.036], [4.977, 5.373, 18.664], [10.525, 6.232, 22.547], [4.124, 7.392, 15.105], [7.8, 2.727, 22.748], [5.844, 8.362, 16.382], [6.66, 0.943, 20.874], [7.559, 1.568, 19.131], [1.44, 4.477, 23.03], [5.571, 9.824, 20.358], [8.132, 7.976, 24.561], [5.321, 0.978, 24.509], [7.801, 6.228, 22.747], [3.54, 3.282, 17.494], [3.681, 2.243, 19.333], [7.803, 9.726, 22.748], [5.321, 4.478, 24.51], [4.024, 6.226, 24.136], [0.84, 8.759, 15.947], [9.013, 3.095, 19.165], [4.025, 2.725, 24.137], [7.202, 9.915, 16.635], [6.627, 8.057, 20.968], [10.526, 9.731, 22.548], [5.274, 6.231, 22.553], [2.81, 9.939, 17.597], [0.072, 4.478, 24.502], [2.88, 4.478, 24.558], [5.69, 2.604, 18.592], [6.593, 10.25, 18.59], [0.17, 2.494, 20.318], [3.756, 3.697, 20.585], [6.69, 0.976, 23.037], [1.15, 0.85, 20.926], [7.3, 4.245, 17.237], [9.4, 5.52, 19.379], [2.88, 0.976, 24.559], [2.542, 8.164, 18.863], [10.525, 2.732, 22.545], [2.554, 9.727, 22.744], [2.812, 1.275, 15.698], [9.277, 6.226, 24.132], [6.689, 4.477, 23.036], [5.274, 2.732, 22.552], [1.686, 2.656, 16.707], [1.759, 4.113, 15.426], [2.879, 7.976, 24.557], [10.376, 9.65, 20.455], [2.553, 6.227, 22.746], [6.034, 11.018, 15.284], [2.254, 10.171, 16.048], [2.11, 4.281, 12.832], [10.295, 1.541, 13.793], [9.6, 6.131, 16.79], [6.269, 2.083, 14.383], [8.16, 1.228, 17.167], [2.834, 6.382, 20.011], [8.668, 8.741, 17.339], [9.413, 1.344, 15.529], [1.007, 6.825, 18.391], [5.377, 7.167, 17.799], [10.082, 3.263, 16.684], [1.587, 2.442, 18.814], [0.553, 0.883, 16.401], [7.978, 2.55, 14.758], [8.654, 10.243, 15.14], [8.542, 5.295, 12.289], [9.067, 4.528, 17.665], [6.592, 4.99, 20.838], [9.45, 7.798, 20.547], [5.195, 5.818, 16.247], [3.441, 7.383, 17.204], [4.629, 8.216, 19.284], [6.085, 2.979, 11.649], [6.242, 1.472, 12.482], [5.312, 4.039, 17.185], [10.316, 7.94, 17.216]]}, "run_times": ["melt and quench of 2 cells with the learned potential PET-MAD, 64 runs (172 atoms): 2,149 to 5,078 s each on 4 vCPUs (AMD EPYC, Intel Xeon).", "r²SCAN relaxation, 128 runs (172 atoms): 144 to 738 s each on 16 vCPUs (AMD EPYC, Intel Xeon).", "HSE06 single point, 4 runs (172 atoms): 580 to 1,245 s each on 16 vCPUs (AMD EPYC, Intel Xeon)."]}